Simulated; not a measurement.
{"formula": "Na2Se", "space_group": "Fm-3m", "property": "relaxed structure and ground state", "method": {"name": "rVV10", "program": "VASP 6.6.1", "in_general": "The crystal is relaxed with density functional theory in VASP, a plane-wave PAW code, using rVV10, a nonlocal van der Waals functional, with spin. DFT starts from a learned potential's guess (PET-MAD or PET-OMat) where that lies near the starting structure, and from the starting structure too where the guess goes far. A few collinear magnetic orders are tried wherever a moment survives, and the relaxation keeps the starting symmetry unless such an order lowers it. All this is at 0 K, for perfectly ordered crystals, without zero-point energy, spin–orbit coupling or a Hubbard U. VASP gives the energies, forces and stresses, and our own optimiser moves the atoms and the cell, with the stress corrected for the finite cutoff."}, "structure": {"cell": {"a": 6.816}, "sites": [["Na", "8c", 0.25, 0.25, 0.25], ["Se", "4a", 0, 0, 0]], "relaxed_in": "rVV10", "starting_structure": "a measured one from the Crystallography Open Database", "before_relaxation": {"space_group": "Fm-3m", "cell": {"a": 6.809}, "sites": [["Na", "8c", 0.25, 0.25, 0.25], ["Se", "4a", 0, 0, 0]]}}, "values": {"volume_Å3_per_atom": 26.39, "density_g_per_cm3": 2.62, "formation_energy_eV_per_atom": -1.106, "band_gap_eV": 1.8, "least_direct_gap_eV": 1.8, "magnetic_order": "none"}, "measured": ["Measured at an unlisted temperature: a = 6.809 Å (Zintl et al., Zeitschrift für Elektrochemie und angewandte physikalische Chemie 40, 588, 1934; COD 1011378). Cells that old were often given in kX units, and so may be 0.2% too short. The relaxed volume is 0.3% larger."], "notes_on_the_results": {"notes": ["Relaxed Na₂Se: space group Fm-3m, 3 atoms in the primitive cell, 26.39 Å³ per atom, 2.62 g/cm³", "Neighbours: Na has 4 Se at 2.95 Å [NaSe₄ tetrahedron]. Se has 8 Na at 2.95 Å [SeNa₈ cube]. The shortest Na–Na distance is 3.41 Å.", "Formation energy: −1.106 eV per atom, from bcc Na (space group Im-3m) and trigonal Se (space group P3_121).", "Magnetism: no moments survive from a start with parallel spins.", "Band gap (rVV10): 1.80 eV, direct, at Γ."]}, "run_times": {"this_calculation": ["VASP, rVV10 single point, 2 runs (3 atoms): 8 s (4×4×4 k-mesh, spin-polarised, light settings) and 10 s (6×6×6 k-mesh) on 16 vCPUs (Intel Xeon).", "The learned potential PET-OMat, finite-difference Hessian to precondition DFT's relaxation (3 atoms): 8 s on 4 vCPUs (AMD EPYC).", "VASP, rVV10 relaxation (3 atoms, 4×4×4 k-mesh, 3 steps): 20 s on 16 vCPUs (Intel Xeon).", "VASP, rVV10 single point with band energies (3 atoms, 5×5×5 k-mesh, bands at 56 k-points): 15 s on 16 vCPUs (Intel Xeon).", "Together these used 15 vCPU-minutes."]}}